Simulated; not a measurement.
{"formula": "SrIrF6", "space_group": "C2/m", "property": "band gap", "method": {"name": "HSE06, without phonons or spin–orbit coupling", "program": "The DFT code (and the DFT code for the ground state's spin–orbit coupling)", "known_error": "In our one test on a magnet of a 4d or 5d metal HSE06's gap was about 2 eV wider than the measured one, and in 44 magnetic insulators of 3d metals it missed by 0.7 eV on average."}, "notes": ["Spin–orbit coupling, which is left out, may change this gap.", "An atomic sphere holds only a third to three quarters of a 4d or 5d ion's spin.", "Coordinates of k are in the reciprocal axes of the conventional cell.", "The remaining notes are on the crystal's structure and ground state.", "The magnetic orders were compared without spin–orbit coupling, which is strong on Ir, and can change which is lowest.", "r²SCAN can choose the wrong magnetic order, or give one to a crystal that really has none."], "caution": "The crystal's structure or ground state is in some doubt; see the notes after the results.", "structure": {"cell": {"a": 6.4, "b": 7.351, "c": 4.628, "beta": 101.79}, "sites": [["Sr", "2a", 0, 0, 0], ["Ir", "2d", 0, 0.5, 0.5], ["F", "4i", 0.204, 0, 0.5648], ["F", "8j", 0.1143, 0.321, 0.7926]], "relaxed_in": "r²SCAN", "starting_structure": "a guess, made by putting other elements into another crystal's structure, and relaxing or resizing it with learned potentials"}, "values": {"band_gap_eV": 2.16, "gap_type": "direct", "valence_top_at": "zone-boundary point k = (0, 1, 0)", "conduction_bottom_at": "zone-boundary point k = (0, 1, 0)", "least_direct_gap_eV": 2.16, "band_gap_with_spin_orbit_eV": null, "sizes_of_the_largest_moments_within_atomic_spheres_μB": {"Ir": 0.54}}, "ground_state": {"method": "r²SCAN", "program": "The DFT code, and the DFT code for spin–orbit coupling, in r²SCAN's locally collinear form", "energy_above_hull_meV_per_atom": 6, "band_gap_eV": 0.56, "band_gap_with_spin_orbit_eV": 0.81, "magnetic_order": "ferromagnetic", "kind_of_order_is_decided_in_this_method": false}, "notes_on_the_results": {"notes": ["Both edges belong to the minority spin.", "HSE06 with spin–orbit coupling isn't set up here for magnets. The change that the coupling makes in r²SCAN would leave a gap of 2.41 eV, but what it does to this partly filled shell there needn't hold in HSE06.", "The remaining notes are on the crystal's structure and ground state.", "The crystal's relaxation began in space group R-3m with 8 atoms in the primitive cell, and didn't keep that symmetry.", "The crystal lies 6 meV per atom above another structure of this formula, one built by analogy with a form of BaIrF₆, in space group P-1.", "The magnetic order is undecided, since the lowest states are too close to rank with confidence.", "Spin–orbit coupling takes the ground state's largest spin moment from 0.51 to 0.08 μB.", "The two runs' gaps are 0.84 eV with the coupling and 0.59 eV without it, and the gap that is given adds that change to the ground state's own. The spins' common axis was held where it started, and another may be lower in energy.", "With spin–orbit coupling, Ir's spin density can point many ways within each atom, and r²SCAN has no unique form for that. The run with it takes the locally collinear form, which follows the spin's direction at each point. The gap and Ir's spin can depend strongly on that choice, and on the code. The projected form, which is the DFT code's default and takes only the spin along one axis, tends to give narrower gaps, and the multicollinear form wider ones. None is known to be the most accurate."]}, "run_times": {"this_property": ["HSE06 single point with band energies (8 atoms, 75 k-points, bands at 5 k-points, spin-polarised): 17 s on 16 vCPUs (AMD EPYC)."]}}